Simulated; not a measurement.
{"formula": "MgNi3Sn3", "space_group": "R-3", "property": "relaxed structure and formation energy", "method": {"name": "r²SCAN", "program": "dft", "known_error": "On alloys and other crystals with few anions or none in our tests, it missed measured formation enthalpies by 0.05 eV per atom and volumes by 1.5% on average. Its competing phases and elements may have used any of our builds. Put on one zero, their energies agreed within 0.13 meV per atom in nine of ten, but about one magnetic run in fifty ended in another state."}, "notes": ["A learned potential took the relaxation's first steps, and DFT finished it. No distortion of lower symmetry was looked for, except any that an order of spins or orbitals brings, so the crystal may be unstable against one.", "The values with spin–orbit coupling rest on a further run, with no atom moved. All the others leave it out.", "The hull is built from a list of measured and predicted phases of these elements, in the same method. Most of those were relaxed by a learned potential and then loosely by DFT, which in a few left the potential's cell as it was.", "In our tests the cohesive energies of 22 transition metals missed by 0.4 eV per atom on average, and a compound carries its elements' errors in proportion.", "The states at the Fermi level are averaged over about 0.1 eV.", "The formation energy is relative to hcp Mg, ferromagnetic fcc Ni and grey Sn.", "Our list of phases has no other structure of this formula, so none was compared.", "r²SCAN puts grey tin, the reference for Sn, about 0.1 eV per atom too far below white tin, the metal (against the real difference in Mehl et al., arXiv:2010.07168). So a metal's formation energy can be about 0.1 eV too high for each Sn atom, as our fit to measured intermetallics also finds, with a wide scatter. That changes its energy above the hull only where elemental Sn is a competing phase."], "values": {"formation_energy_eV_per_atom": -0.159, "energy_above_hull_meV_per_atom": 78, "cohesive_energy_eV_per_atom": 3.8, "band_gap_eV": 0.0, "states_at_fermi_level_per_eV_per_atom": 0.32, "unenhanced_sommerfeld_coefficient_mJ_per_K2_per_mol_of_atoms": 0.76, "density_g_per_cm3": 7.36, "volume_Å3_per_atom": 17.93, "magnetic_order": "none", "formation_energy_with_spin_orbit_eV_per_atom": -0.157, "band_gap_with_spin_orbit_eV": 0.0, "states_at_fermi_level_with_spin_orbit_per_eV_per_atom": 0.33, "dimensions_of_bonding": 3, "is_polar": false, "nearest_neighbours_Å": {"Ni–Sn": 2.51, "Mg–Ni": 2.59}, "neighbours": {"Mg": "6 Ni (3 at 2.59 and 3 at 2.64 Å) and 6 Sn (3 at 3.07 and 3 at 3.11 Å)", "Ni": "5 Sn at 2.51 to 2.72 Å, 2 Mg at 2.59 and 2.64 Å and 1 Ni at 2.88 Å", "Sn": "5 Ni at 2.51 to 2.72 Å, 3 Sn (1 at 3.02 and 2 at 3.11 Å) and 2 Mg at 3.07 and 3.11 Å"}, "lowest_mixture_of_other_formulas": [{"formula": "NiSn", "space_group": "P6_3/mmc", "share_of_atoms": 0.571, "formation_energy_eV_per_atom": -0.21}, {"formula": "MgNiSn", "space_group": "Pnma", "share_of_atoms": 0.429, "formation_energy_eV_per_atom": -0.274, "structure_is_from": "Alexandria"}], "energy_above_that_mixture_meV_per_atom": 78}, "structure": {"cell": {"a": 7.562, "c": 15.206}, "sites": [["Mg", "6c", 0, 0, 0.1685], ["Ni", "18f", 0.0024, 0.3465, 0.445], ["Sn", "18f", 0.0068, 0.3152, 0.609]], "relaxed_in": "r²SCAN", "before_relaxation": {"source": "a calculated one from the Alexandria database", "space_group": "R-3", "cell": {"a": 7.668, "c": 15.326}, "sites": [["Mg", "6c", 0, 0, 0.1689], ["Ni", "18f", 0.0031, 0.3498, 0.4449], ["Sn", "18f", 0.0081, 0.3119, 0.6089]]}}, "notes_on_the_results": {"notes": ["No lower state came from starting with parallel spins."]}, "run_times": {"relaxation_and_ground_state": ["The learned potential PET-OMat, first guess at the structure, which DFT may not use (14 atoms): 9 s on 4 vCPUs (AMD EPYC).", "r²SCAN single point, 2 runs (14 atoms): 23 s (50 k-points, spin-polarised) and 29 s (162 k-points, light settings) on 4 vCPUs (Intel Xeon).", "r²SCAN single point, 3 runs (14 atoms): from 9 s (400 k-points) to 15 s (162 k-points, spin-polarised, light settings) on 16 vCPUs, summing to 35 s.", "r²SCAN relaxation (14 atoms, 162 k-points, 5 steps): 14 s on 16 vCPUs (Intel Xeon).", "r²SCAN single point with band energies (14 atoms, 6×6×6 k-mesh, bands at 172 k-points): 14 s on 16 vCPUs (AMD EPYC).", "r²SCAN single point with density of states (14 atoms, 80 k-points, 640-point k-mesh for the density of states): 16 s on 16 vCPUs (Intel Xeon).", "r²SCAN+SOC single point with density of states (14 atoms, 80 k-points, 640-point k-mesh for the density of states): 55 s on 16 vCPUs (Intel Xeon).", "Together these used 40 vCPU-minutes."]}}